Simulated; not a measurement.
{"formula": "MnIr3", "space_group": "Pmm2", "property": "relaxed structure and formation energy", "method": {"name": "r²SCAN", "program": "dft", "known_error": "On magnetic metals in our tests, it missed measured formation enthalpies by 0.08 eV per atom and volumes by 2% on average. Its competing phases and elements may have used any of our builds. Put on one zero, their energies agreed within 0.13 meV per atom in nine of ten, but about one magnetic run in fifty ended in another state."}, "notes": ["A learned potential took the relaxation's first steps, and DFT finished it. No distortion of lower symmetry was looked for, except any that an order of spins or orbitals brings, so the crystal may be unstable against one.", "The values with spin–orbit coupling rest on a further run, with no atom moved and the spins started along c. All the others leave it out.", "The hull is built from a list of measured and predicted phases of these elements, in the same method. Most of those were relaxed by a learned potential and then loosely by DFT, which in a few left the potential's cell as it was.", "In our tests the cohesive energies of 22 transition metals missed by 0.4 eV per atom on average, and a compound carries its elements' errors in proportion.", "The states at the Fermi level are averaged over about 0.1 eV.", "A label such as Ir1 counts that element's sites, in the structure's order.", "The formation energy is relative to antiferromagnetic δ-Mn (lower in r²SCAN than its usual form) and fcc Ir.", "r²SCAN can give a metal moments that are too large, or that the real one lacks, and can choose the wrong order."], "values": {"formation_energy_eV_per_atom": -0.216, "energy_above_hull_meV_per_atom": 37, "cohesive_energy_eV_per_atom": 6.37, "band_gap_eV": 0.0, "states_at_fermi_level_per_eV_per_atom": 0.7, "unenhanced_sommerfeld_coefficient_mJ_per_K2_per_mol_of_atoms": 1.64, "density_g_per_cm3": 18.73, "volume_Å3_per_atom": 14.0, "magnetic_order": "antiferromagnetic", "kind_of_order_is_decided_in_this_method": true, "net_moment_μB_per_formula_unit": 0.0, "formation_energy_with_spin_orbit_eV_per_atom": -0.217, "band_gap_with_spin_orbit_eV": 0.0, "states_at_fermi_level_with_spin_orbit_per_eV_per_atom": 0.76, "dimensions_of_bonding": 3, "is_polar": true, "nearest_neighbours_Å": {"Ir–Ir": 2.68, "Mn–Ir": 2.68}, "neighbours": {"Mn": "10 Ir (4 at 2.68, 2 at 2.70 and 4 at 2.72 Å) and 2 Mn at 2.74 Å [anticuboctahedron]", "Ir1": "10 Ir at 2.68 to 2.74 Å and 2 Mn at 2.70 Å [anticuboctahedron]", "Ir2": "8 Ir (4 at 2.68, 2 at 2.70 and 2 at 2.74 Å) and 4 Mn at 2.72 Å [anticuboctahedron]", "Ir3": "4 Mn at 2.68 Å and 8 Ir at 2.70 to 2.74 Å [anticuboctahedron]"}, "lowest_mixture_of_other_formulas": [{"formula": "MnIr7", "space_group": "Fm-3m", "share_of_atoms": 0.667, "formation_energy_eV_per_atom": -0.144, "structure_is_from": "Alexandria"}, {"formula": "MnIr", "space_group": "P4/mmm", "share_of_atoms": 0.333, "formation_energy_eV_per_atom": -0.471, "structure_is_by_analogy": true}], "energy_above_that_mixture_meV_per_atom": 37}, "structure": {"cell": {"a": 2.736, "b": 4.353, "c": 4.702}, "sites": [["Mn", "1a", 0, 0, 0], ["Ir", "1b", 0, 0.5, 0.3401], ["Ir", "1c", 0.5, 0, 0.5007], ["Ir", "1d", 0.5, 0.5, 0.8417]], "relaxed_in": "r²SCAN", "before_relaxation": {"source": "a calculated one from the Alexandria database", "space_group": "Pmm2", "cell": {"a": 2.758, "b": 4.347, "c": 4.69}, "sites": [["Mn", "1a", 0, 0, 0], ["Ir", "1b", 0, 0.5, 0.3287], ["Ir", "1c", 0.5, 0, 0.4908], ["Ir", "1d", 0.5, 0.5, 0.8337]]}}, "notes_on_the_results": {"notes": ["Another structure of this formula, one built by analogy with a form of FeIr₃, in space group I4/mmm, lies 21 meV per atom below the crystal. That structure has a formation energy of −0.237 eV per atom and 13.9 Å³ per atom, and is listed with 4 atoms in its primitive cell. On its own mesh of k-points, that structure's gap is zero in r²SCAN."]}, "run_times": {"relaxation_and_ground_state": ["The learned potential PET-OMat, first guess at the structure, which DFT may not use (4 atoms): 9 s on 4 vCPUs (AMD EPYC).", "r²SCAN single point, 14 runs (spin-polarised): from 12 s (4 atoms, 168 k-points) to 46 s (8 atoms, 396 k-points, light settings) on 4 vCPUs (Intel Xeon), summing to 6.2 min.", "r²SCAN single point, 2 runs (spin-polarised): 13 s (8 atoms, 784 k-points) and 21 s (16 atoms, 224 k-points, light settings) on 16 vCPUs.", "r²SCAN relaxation, 5 runs (spin-polarised): from 11 s (4 atoms, 672 k-points, 6 steps) to 47 s (4 atoms, 3,740 k-points, 5 steps) on 16 vCPUs, summing to 2.3 min.", "r²SCAN single point with band energies (8 atoms, 784 k-points, bands at 320 k-points, spin-polarised): 74 s on 16 vCPUs (Intel Xeon).", "r²SCAN single point with density of states (8 atoms, 216 k-points, 1,728-point k-mesh for the density of states, spin-polarised): 22 s on 16 vCPUs (Intel Xeon).", "r²SCAN+SOC single point with density of states (8 atoms, 216 k-points, 1,728-point k-mesh for the density of states): 85 s on 16 vCPUs (Intel Xeon).", "Together these used 2.0 vCPU-hours."]}}